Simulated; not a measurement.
{"formula": "Cs2Mn3S4", "space_group": "Ibam", "property": "relaxed structure and formation energy", "method": {"name": "r²SCAN+rVV10", "program": "dft", "known_error": "On compounds with a large volume per atom in our tests, it missed measured formation enthalpies by 0.06 eV per atom and volumes by 1.7% on average. Its competing phases and elements may have used any of our builds. Put on one zero, their energies agreed within 0.13 meV per atom in nine of ten, but about one magnetic run in fifty ended in another state."}, "notes": ["A learned potential took the relaxation's first steps, and DFT finished it. No distortion of lower symmetry was looked for, except any that an order of spins or orbitals brings, so the crystal may be unstable against one.", "The hull is built from a list of measured and predicted phases of these elements, in the same method. Most of those were relaxed by a learned potential and then loosely by DFT, which in a few left the potential's cell as it was.", "In our tests the cohesive energies of 22 transition metals missed by 0.4 eV per atom on average, and a compound carries its elements' errors in proportion.", "A label such as Mn1 counts that element's sites, in the structure's order.", "The formation energy is relative to bcc Cs, antiferromagnetic δ-Mn (lower in r²SCAN+rVV10 than its usual form) and orthorhombic S₈.", "Without a U, the gap in r²SCAN+rVV10 of a compound with moments on an open d shell can be several times too narrow.", "r²SCAN+rVV10 can choose the wrong magnetic order, or give one to a crystal that really has none."], "caution": "Some of these results are doubtful; see the notes after them.", "values": {"formation_energy_eV_per_atom": -1.343, "energy_above_hull_meV_per_atom": 0, "cohesive_energy_eV_per_atom": 4.04, "band_gap_eV": 2.24, "gap_is_direct": false, "least_direct_gap_eV": 2.31, "density_g_per_cm3": 4.0, "volume_Å3_per_atom": 25.76, "magnetic_order": "antiferromagnetic", "kind_of_order_is_decided_in_this_method": true, "net_moment_μB_per_formula_unit": 0.0, "dimensions_of_bonding": 3, "is_polar": false, "nearest_neighbours_Å": {"Mn–S": 2.39, "Cs–S": 3.55}, "neighbours": {"Cs": "8 S at 3.55 to 3.66 Å [CsS₈ cube]", "Mn1": "4 S at 2.41 Å and 2 Mn at 2.98 Å [MnS₄ tetrahedron, angles 102 to 114°]", "Mn2": "4 S (2 at 2.39 and 2 at 2.40 Å) and 3 Mn (2 at 2.91 and 1 at 2.98 Å) [MnS₄ tetrahedron, angles 104 to 120°]", "S": "3 Mn (1 at 2.39, 1 at 2.40 and 1 at 2.41 Å) and 4 Cs at 3.55 to 3.66 Å"}, "shortest_distances_of_other_pairs_Å": {"Cs–Cs": 3.85, "Cs–Mn": 4.0}, "lowest_mixture_of_other_formulas": [{"formula": "Cs2MnS2", "space_group": "Ibam", "share_of_atoms": 0.556, "formation_energy_eV_per_atom": -1.367, "structure_is_from": "the Materials Project"}, {"formula": "MnS", "space_group": "F-43m", "share_of_atoms": 0.444, "formation_energy_eV_per_atom": -1.103, "structure_is_from": "the Materials Project"}], "energy_above_that_mixture_meV_per_atom": -93}, "measured": ["Measured at an unlisted temperature: a = 5.940 Å, b = 11.490 Å and c = 14.169 Å (Bronger et al., Zeitschrift für anorganische und allgemeine Chemie 559, 95, 1988; COD 1539883). The relaxed volume is 4.1% smaller. In the measured cell, the relaxed fractional coordinates put every atom within 0.10 Å of its measured place.", "Measured: density 3.83 g/cm³ (orthorhombic, single crystal, pycnometry).", "Measured: density 3.86 g/cm³ (orthorhombic, single crystal, X-ray).", "Measured: volume 26.86 Å³/atom (diffraction)."], "structure": {"cell": {"a": 5.802, "b": 11.371, "c": 14.058}, "sites": [["Cs", "8j", 0.2331, 0.3797, 0], ["Mn", "4a", 0, 0, 0.25], ["Mn", "8g", 0, 0.262, 0.25], ["S", "16k", 0.2263, 0.1329, 0.1543]], "relaxed_in": "r²SCAN+rVV10", "before_relaxation": {"source": "a measured one from the Crystallography Open Database", "space_group": "Ibam", "cell": {"a": 5.94, "b": 11.49, "c": 14.169}, "sites": [["Cs", "8j", 0.2323, 0.3808, 0], ["Mn", "4a", 0, 0, 0.25], ["Mn", "8g", 0, 0.27, 0.25], ["S", "16k", 0.2208, 0.1338, 0.1532]]}}, "notes_on_the_results": {"notes": ["Through its 4 S, Mn1 shares edges with 2 Mn, and corners with 4 Mn (Mn–S–Mn 111°). Through its 4 S, Mn2 shares edges with 3 Mn, and corners with 2 Mn (Mn–S–Mn 111°). That count leaves out Cs.", "The MnS in the mixture lies 13 meV per atom below its usual form, which is in space group Fm-3m (COD 9008675).", "Only estimates put some other structures of this formula higher, so one may still be lower. They rest partly on a stored DFT result in the DFT code's r²SCAN, shifted by a fit to the scale of the DFT code's r²SCAN+rVV10, and partly on a structure that a learned potential relaxed, and DFT didn't.", "The band gap is indirect, from the zone-boundary point k = (0.5, 0, 0.5) to Γ. The least direct gap lies at Γ. Here k is in the reciprocal axes of the conventional cell."]}, "run_times": {"relaxation_and_ground_state": ["r²SCAN+rVV10 single point, 9 runs (18 atoms, 24 k-points, spin-polarised): from 18 s to 31 s (both of those: light settings) on 4 vCPUs (AMD EPYC), summing to 3.6 min.", "r²SCAN+rVV10 single point, 30 runs (spin-polarised): from 7 s (36 atoms, 12 k-points, light settings) to 29 s (36 atoms, 72 k-points, light settings) on 16 vCPUs (AMD EPYC), summing to 7.7 min.", "r²SCAN+rVV10 relaxation, 4 runs (18 atoms, 24 k-points, spin-polarised): from 18 s (5 steps) to 30 s (6 steps) on 16 vCPUs (AMD EPYC), summing to 97 s.", "r²SCAN+rVV10 single point with band energies, 2 runs (18 atoms, 80 k-points, spin-polarised): 33 s (bands at 27 k-points) and 49 s (bands at 59 k-points) on 16 vCPUs (AMD EPYC).", "Together these used 3.1 vCPU-hours."]}}